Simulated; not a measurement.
{"material": "amorphous SiO₂/largely crystalline HfO₂ with an oxide layer of 75% Sr and 25% Lu", "family": "dipole layers between amorphous silica and largely crystalline hafnia", "design": {"dopant": "Sr", "codopant": "Lu", "share": 25}, "added_cations_1e14_per_cm2": {"Lu": 1.81, "Sr": 5.44}, "method": "Learned potentials made this structure. NEP89 quenched the two films, and PET-MAD relaxed them, and then, with every mass set to 25 u, melted the middle of the stack at 5000 K, held it at 3200 K for 4.5 ps, cooled it to 1400 K in 9 ps and then to 100 K, and relaxed it. r²SCAN at 500 eV (PAW, Γ point, dipole correction) then relaxed it for up to 12 steps, towards 0.12 eV/Å. Atoms tagged 0 stayed where the potentials put them, and those tagged 2 moved as one body. The undoped stacks' and crystalline oxides' values were calculated beforehand in the DFT code, with the same PAW files. A threshold shift is the vacuum step of a blank, which is the same stack with a layer of HfO₂, less this stack's.", "check_against_measurements": "This method missed its check: for six elements, differences between mean shifts were 0.32 V off, where 0.25 was allowed and predicting no change gives 0.44. That supports a large change's direction, and not its size. The other quantities are unchecked. No measured shift was compared for Lu. Measured with Sr alone, in other stacks: the most negative of five caps of unknown dose (Kirsch et al., Applied Physics Letters, 2008), whose shifts were 0.25 to 0.6 V in size (Sivasubramani et al., VLSI Symposium 2007).", "limits": "There is no silicon channel, gate metal or fixed charge, and the layer was put at the interface by hand. The potentials have no explicit long-range electrostatics. PET-MAD's energies favour large dipoles more than r²SCAN's do, so it probably exaggerates differences between layers. The slab's free faces can set its gap. The melt's height is fixed by an assumed volume for each oxide, which the added thickness mostly repeats.", "note": "This is one small glass. Its step scatters from glass to glass by 0.6 to 1.2 V, depending on the layer, so only the mean of many is a prediction. A state's shares are as the DFT code divides it among the atoms, and another division would give other shares.", "zero_of_the_shifts": "The blank only adds HfO₂ to HfO₂, which should shift nothing, yet its vacuum step lies 0.26 ± 0.05 V from that of the stack with no layer, for an unknown cause. So the zero of these shifts is unsure by about that much, and those from the blank were mostly more negative than the measured ones.", "threshold_shift_of_all_cells_V": {"mean": -1.041, "standard_error": 0.085, "cells": 128, "mean_from_the_stack_with_no_layer": -0.776}, "r2SCAN": {"vacuum_step_hafnia_less_silica_eV": -0.563, "slab_gap_eV": 4.128, "highest_filled_state_shares": {"O": 0.94, "Si": 0.01, "Hf": 0.04, "Sr": 0.01, "Lu": 0.0}, "lowest_empty_state_shares": {"O": 0.62, "Si": 0.08, "Hf": 0.07, "Sr": 0.13, "Lu": 0.1}, "threshold_shift_V": -0.185, "largest_force_left_eV_per_angstrom": 0.334, "dopants": {"Lu": {"effective_coordination_number": 4.72, "oxygen_bond_angstrom": 2.158, "share_of_its_oxygens_on_Si": 0.89, "share_of_its_oxygens_on_Hf": 0.11}, "Sr": {"effective_coordination_number": 5.64, "oxygen_bond_angstrom": 2.564, "share_of_its_oxygens_on_Si": 0.58, "share_of_its_oxygens_on_Hf": 0.61}}, "Si_O_Si_bridges": 39, "oxygens_on_one_Si": 18, "O_O_bonds": 0}, "structure_from_the_learned_potentials": {"cell_angstrom": [10.5, 10.5, 29.0], "elements": "O Si Si O Si Si O O O O O O O O Si Si O Si O O Si O Si O O O O O O O O O Si Si Si Si O Si O O O O O O O O O Si Si Si O O Si O Si Si Si O O Si O Si O O O O O O O O Si O O O O Hf O Hf Hf O O Hf O O Hf O O O O O O O O O Hf O O O O Hf Hf O Hf Hf Hf O O Hf O Hf O O Hf Hf Hf O Hf O Hf Hf O Hf O O O O O O O O O O O O Hf O O Hf O O Hf Hf O O O O Sr O Sr Lu Sr O O O Sr Sr O O Lu O Sr", "tags": "00111101010010011110101010000111100000111001111110000100010111100000100121211221211121122222111212121221122221222221121211111112212111122221121211111111111111111", "positions_angstrom": [[3.792, 8.636, 7.766], [7.759, 6.128, 6.033], [9.657, 1.124, 9.598], [4.628, 9.64, 12.359], [10.371, 8.81, 8.953], [0.345, 9.729, 11.655], [2.529, 9.743, 5.837], [4.222, 5.143, 9.964], [0.84, 8.974, 7.64], [9.596, 7.432, 8.901], [9.82, 1.981, 8.169], [0.315, 0.647, 6.149], [0.645, 8.716, 10.397], [5.934, 2.507, 5.743], [5.158, 8.145, 8.508], [4.894, 9.802, 10.795], [6.991, 1.62, 12.611], [3.182, 1.058, 9.222], [4.068, 1.593, 14.906], [5.305, 6.587, 8.125], [2.128, 2.888, 11.701], [7.894, 6.068, 7.644], [3.51, 5.506, 11.41], [7.062, 10.428, 5.697], [6.275, 2.768, 10.174], [6.581, 5.103, 5.585], [7.075, 1.338, 7.895], [5.059, 8.904, 5.46], [7.426, 7.683, 5.624], [5.228, 8.309, 10.113], [1.497, 9.544, 12.762], [6.104, 0.224, 10.237], [7.381, 2.588, 11.402], [0.003, 4.905, 6.172], [1.467, 10.311, 6.922], [2.9, 5.617, 5.966], [6.392, 8.9, 7.765], [5.436, 4.038, 6.05], [2.6, 3.941, 14.959], [2.208, 6.464, 11.333], [8.594, 1.904, 10.516], [0.161, 3.307, 6.019], [8.515, 2.015, 5.846], [7.858, 3.981, 12.122], [0.225, 0.7, 10.867], [0.67, 3.466, 11.48], [2.728, 2.134, 10.348], [8.499, 8.433, 13.479], [6.074, 1.482, 9.171], [7.073, 1.446, 6.277], [10.377, 5.223, 7.771], [4.625, 1.343, 8.474], [3.629, 8.592, 6.13], [8.717, 5.262, 9.989], [6.535, 8.962, 6.126], [9.963, 1.967, 6.549], [4.356, 5.309, 8.39], [2.041, 2.04, 13.155], [9.2, 5.596, 5.451], [2.638, 2.317, 14.714], [3.474, 10.2, 10.083], [7.286, 0.73, 17.218], [9.369, 10.104, 9.03], [1.372, 5.433, 5.498], [4.016, 4.548, 5.379], [2.956, 5.472, 7.592], [5.168, 4.098, 7.666], [2.117, 0.875, 7.996], [9.447, 9.337, 12.417], [3.246, 7.139, 5.559], [9.157, 5.873, 8.624], [7.049, 9.068, 13.544], [4.424, 7.397, 23.621], [1.002, 3.562, 19.898], [0.927, 10.211, 23.576], [6.181, 8.864, 19.069], [7.031, 0.478, 15.659], [0.926, 3.591, 22.086], [4.427, 8.843, 22.099], [0.629, 6.667, 16.562], [6.178, 5.006, 21.604], [2.634, 4.902, 19.396], [6.997, 8.192, 17.24], [5.781, 6.891, 19.168], [4.425, 3.59, 22.088], [7.201, 2.34, 17.437], [2.475, 3.871, 17.704], [6.178, 10.256, 21.614], [0.925, 4.957, 23.561], [7.924, 10.21, 23.575], [7.928, 4.958, 23.561], [2.676, 5.005, 21.605], [7.928, 3.99, 19.951], [8.704, 5.872, 18.227], [2.635, 10.234, 19.381], [7.923, 2.153, 23.617], [9.941, 3.503, 17.766], [7.923, 7.398, 23.619], [3.015, 1.429, 18.498], [6.175, 6.253, 23.191], [8.125, 4.03, 16.915], [4.424, 2.151, 23.619], [0.926, 8.844, 22.101], [8.761, 7.477, 16.8], [7.852, 5.097, 13.962], [2.676, 2.476, 21.804], [9.676, 7.73, 21.809], [7.926, 8.844, 22.1], [9.674, 10.257, 21.619], [6.208, 5.056, 19.463], [6.175, 7.73, 21.808], [2.675, 10.257, 21.617], [9.675, 6.251, 23.191], [9.674, 1.009, 23.2], [2.675, 6.252, 23.191], [1.026, 8.906, 19.966], [9.799, 4.747, 19.481], [0.926, 2.153, 23.616], [9.709, 9.943, 19.36], [6.175, 1.005, 23.198], [2.355, 9.212, 17.65], [1.441, 5.583, 15.072], [4.326, 9.19, 19.905], [10.066, 8.558, 17.914], [6.177, 4.62, 17.498], [8.399, 6.885, 12.846], [6.012, 0.141, 18.079], [9.675, 2.478, 21.805], [4.43, 10.209, 23.573], [8.374, 3.435, 15.042], [4.427, 4.956, 23.561], [0.834, 6.089, 19.563], [3.095, 6.455, 18.248], [0.647, 0.822, 19.094], [1.401, 7.534, 18.269], [9.676, 5.005, 21.604], [6.174, 2.477, 21.805], [7.924, 3.592, 22.086], [2.676, 7.731, 21.809], [4.479, 4.06, 19.855], [1.237, 2.338, 17.872], [2.676, 1.008, 23.199], [7.957, 8.992, 19.975], [0.926, 7.397, 23.62], [1.484, 1.711, 15.804], [4.547, 6.453, 12.179], [9.93, 2.509, 13.37], [10.472, 5.071, 13.946], [10.43, 5.767, 11.578], [5.988, 0.369, 13.909], [6.677, 6.159, 11.068], [9.29, 8.379, 14.939], [6.035, 5.346, 14.206], [8.694, 0.278, 17.869], [5.395, 6.496, 16.238], [1.117, 9.336, 15.399], [2.418, 7.203, 14.422], [3.216, 4.056, 12.044], [3.073, 8.014, 12.602], [8.067, 5.893, 15.807], [4.744, 2.48, 17.264]]}, "structure_after_r2SCAN": {"cell_angstrom": [10.5, 10.5, 29.0], "elements": "O Si Si O Si Si O O O O O O O O Si Si O Si O O Si O Si O O O O O O O O O Si Si Si Si O Si O O O O O O O O O Si Si Si O O Si O Si Si Si O O Si O Si O O O O O O O O Si O O O O Hf O Hf Hf O O Hf O O Hf O O O O O O O O O Hf O O O O Hf Hf O Hf Hf Hf O O Hf O Hf O O Hf Hf Hf O Hf O Hf Hf O Hf O O O O O O O O O O O O Hf O O Hf O O Hf Hf O O O O Sr O Sr Lu Sr O O O Sr Sr O O Lu O Sr", "tags": "00111101010010011110101010000111100000111001111110000100010111100000100121211221211121122222111212121221122221222221121211111112212111122221121211111111111111111", "positions_angstrom": [[3.792, 8.636, 7.766], [7.759, 6.128, 6.033], [9.74, 1.076, 9.551], [4.812, 9.628, 12.336], [10.369, 8.786, 8.927], [0.561, 9.721, 11.545], [2.529, 9.743, 5.837], [4.264, 5.034, 9.939], [0.84, 8.974, 7.64], [9.583, 7.433, 8.834], [9.82, 1.981, 8.169], [0.315, 0.647, 6.149], [0.671, 8.636, 10.343], [5.934, 2.507, 5.743], [5.158, 8.145, 8.508], [4.937, 9.829, 10.76], [7.09, 1.589, 12.511], [3.193, 1.07, 9.208], [4.495, 1.469, 14.644], [5.305, 6.587, 8.125], [2.192, 2.832, 11.658], [7.894, 6.068, 7.644], [3.613, 5.506, 11.346], [7.062, 10.428, 5.697], [6.388, 2.774, 10.132], [6.581, 5.103, 5.585], [7.075, 1.338, 7.895], [5.059, 8.904, 5.46], [7.426, 7.683, 5.624], [5.211, 8.322, 10.111], [1.728, 9.526, 12.613], [6.14, 0.228, 10.193], [7.508, 2.589, 11.332], [0.003, 4.905, 6.172], [1.467, 10.311, 6.922], [2.9, 5.617, 5.966], [6.392, 8.9, 7.765], [5.436, 4.038, 6.05], [2.948, 3.767, 14.758], [2.421, 6.586, 11.152], [8.709, 1.791, 10.533], [0.161, 3.307, 6.019], [8.515, 2.015, 5.846], [8.154, 3.875, 12.06], [0.431, 0.651, 10.688], [0.676, 3.24, 11.463], [2.829, 2.226, 10.264], [8.89, 8.416, 13.356], [6.083, 1.499, 9.154], [7.073, 1.446, 6.277], [10.377, 5.223, 7.771], [4.625, 1.343, 8.474], [3.629, 8.592, 6.13], [8.742, 5.298, 10.006], [6.535, 8.962, 6.126], [9.963, 1.967, 6.549], [4.356, 5.309, 8.39], [2.33, 1.882, 13.01], [9.2, 5.596, 5.451], [3.024, 2.154, 14.518], [3.492, 10.243, 10.124], [7.995, 0.471, 16.921], [9.372, 10.075, 9.01], [1.372, 5.433, 5.498], [4.016, 4.548, 5.379], [2.956, 5.472, 7.592], [5.168, 4.098, 7.666], [2.117, 0.875, 7.996], [9.686, 9.598, 12.43], [3.246, 7.139, 5.559], [9.157, 5.873, 8.624], [7.35, 8.855, 13.308], [5.224, 7.086, 23.232], [1.795, 3.32, 19.52], [1.727, 9.901, 23.187], [6.914, 8.606, 18.795], [7.593, 0.335, 15.373], [1.726, 3.281, 21.697], [5.227, 8.532, 21.71], [1.108, 6.212, 16.409], [6.978, 4.696, 21.216], [3.464, 4.667, 19.02], [7.581, 7.976, 16.939], [6.455, 6.627, 18.831], [5.226, 3.28, 21.7], [7.992, 2.065, 17.208], [3.331, 3.556, 17.41], [6.978, 9.946, 21.226], [1.725, 4.646, 23.172], [8.724, 9.9, 23.187], [8.728, 4.647, 23.172], [3.476, 4.695, 21.216], [8.746, 3.668, 19.582], [9.257, 5.731, 18.125], [3.378, 9.932, 19.013], [8.724, 1.842, 23.228], [10.692, 3.36, 17.424], [8.724, 7.087, 23.231], [3.739, 1.138, 18.182], [6.975, 5.942, 22.802], [8.827, 3.758, 16.633], [5.224, 1.84, 23.23], [1.726, 8.534, 21.713], [9.36, 7.264, 16.611], [8.616, 5.05, 13.747], [3.477, 2.166, 21.415], [10.476, 7.42, 21.421], [8.726, 8.534, 21.711], [10.475, 9.946, 21.231], [7.057, 4.838, 19.113], [6.975, 7.419, 21.42], [3.475, 9.947, 21.228], [10.475, 5.941, 22.802], [10.474, 0.699, 22.812], [3.476, 5.942, 22.802], [1.764, 8.604, 19.573], [10.562, 4.569, 19.125], [1.726, 1.843, 23.227], [10.468, 9.668, 18.99], [6.975, 0.695, 22.809], [3.081, 8.944, 17.282], [1.88, 5.464, 14.775], [5.056, 8.89, 19.544], [10.853, 8.35, 17.479], [6.89, 4.356, 17.154], [9.039, 6.948, 12.621], [6.768, -0.1, 17.842], [10.475, 2.167, 21.417], [5.23, 9.898, 23.184], [8.934, 3.249, 14.746], [5.227, 4.646, 23.173], [1.658, 5.85, 19.244], [3.829, 6.18, 17.754], [1.373, 0.557, 18.782], [2.127, 7.243, 17.877], [10.477, 4.695, 21.215], [6.974, 2.167, 21.416], [8.724, 3.282, 21.698], [3.476, 7.421, 21.42], [5.3, 3.807, 19.472], [1.967, 2.144, 17.67], [3.476, 0.697, 22.81], [8.763, 8.664, 19.584], [1.726, 7.087, 23.231], [1.994, 1.456, 15.638], [4.657, 6.326, 12.228], [9.896, 1.878, 13.033], [10.852, 5.168, 13.673], [10.747, 5.611, 11.271], [6.247, 0.212, 13.788], [6.886, 6.48, 11.463], [9.686, 8.329, 14.795], [6.829, 5.679, 13.869], [9.437, -0.052, 17.428], [5.922, 6.304, 16.055], [1.482, 9.42, 15.337], [2.748, 7.217, 14.36], [3.092, 4.147, 12.021], [3.272, 8.016, 12.536], [8.811, 5.645, 15.639], [5.484, 2.229, 17.053]]}, "run_times": ["melt and quench of 2 cells with the learned potential PET-MAD, 64 runs (161 atoms): 2,335 to 5,266 s each on 4 vCPUs (AMD EPYC, Intel Xeon).", "r²SCAN relaxation, 128 runs (161 atoms): 110 to 1,275 s each on 16 vCPUs (AMD EPYC, Intel Xeon).", "HSE06 single point, 4 runs (161 atoms): 382 to 676 s each on 16 vCPUs (AMD EPYC)."]}